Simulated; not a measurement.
{"formula": "KEr2Cu3Se5", "space_group": "Cmcm", "property": "elastic stiffness", "method": {"name": "r²SCAN, from the stresses under strains of about 1% with the atoms relaxed, at 0 K", "program": "our DFT code", "known_error": "In our tests of r²SCAN on semiconductors and insulators without moments, the bulk modulus was typically 6% from the measured one (167 crystals), and the shear modulus 4%, mostly too high (57)."}, "notes": ["The constants are the independent ones, in Voigt's notation, with x along a and y in the plane of a and b.", "The first three moduli are a polycrystal's, as Hill's means of Reuss's and Voigt's bounds, and they give the sound speeds and the Debye temperature. The hydrostatic bulk modulus is a single crystal's, in the limit of zero pressure. The minimum conductivity is Cahill's estimate of what vibrations alone would carry in the same solid fully disordered, at high temperature, and isn't the crystal's.", "An elastically stable crystal can still have unstable vibrations.", "With 4f held in the core, any softening from those electrons' order or their response to a strain is left out. In our tests on 19 such crystals of trivalent lanthanides, eight of them elements, the bulk modulus was typically 4% from the measured one.", "The remaining notes are on the crystal's structure and ground state.", "Er is calculated as trivalent, with its 4f electrons held in the core, so their moment and levels are left out. Its PAW file is pslibrary's, regenerated with an added f projector that was set by agreement with VASP.", "r²SCAN puts Cu's and Ag's filled d levels too high, so such a compound's gap is typically 0.6 to 1.1 eV too narrow, and can close."], "structure": {"cell": {"a": 4.073, "b": 14.288, "c": 16.816}, "sites": [["K", "4c", 0, 0.0616, 0.25], ["Er", "8f", 0, 0.1927, 0.5935], ["Cu", "4c", 0, 0.34, 0.25], ["Cu", "8f", 0, 0.4166, 0.5284], ["Se", "4c", 0, 0.7493, 0.25], ["Se", "8f", 0, 0.1651, 0.0711], ["Se", "8f", 0, 0.4401, 0.1194]], "relaxed_in": "r²SCAN", "starting_structure": "a calculated one from the Materials Project"}, "values": {"bulk_modulus_GPa": 51.7, "shear_modulus_GPa": 31.3, "young_modulus_GPa": 78.0, "poisson_ratio": 0.25, "elastically_stable": true, "elastic_constants_GPa": {"C11": 116, "C12": 40.4, "C13": 16.6, "C22": 84.9, "C23": 24.7, "C33": 103, "C44": 26.4, "C55": 27.7, "C66": 31.5}, "density_g_per_cm3": 6.51, "hydrostatic_bulk_modulus_GPa": 51.4, "bulk_modulus_bounds_GPa": [51.4, 52.0], "shear_modulus_bounds_GPa": [30.5, 32.0], "universal_anisotropy_index": 0.26, "bulk_over_shear_modulus": 1.65, "young_moduli_along_x_y_z_GPa": [97.0, 67.3, 96.0], "linear_compressibilities_along_x_y_z_per_TPa": [5.03, 7.31, 7.12], "longitudinal_sound_speed_km_per_s": 3.79, "transverse_sound_speed_km_per_s": 2.19, "mean_sound_speed_km_per_s": 2.43, "debye_temperature_K": 257, "minimum_lattice_thermal_conductivity_W_per_m_K": 0.57}, "ground_state": {"method": "r²SCAN", "program": "our DFT code", "energy_above_hull_meV_per_atom": 9, "magnetic_order_without_4f_moments": "none"}, "run_times": {"this_property": ["Our DFT code, r²SCAN relaxation in a fixed cell for the elastic constants, 7 runs (22 atoms, 48 k-points): from 27 s (4 steps) to 62 s (5 steps) on 16 vCPUs, summing to 4.9 min."]}}